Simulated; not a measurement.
{"formula": "ZrRh5In2", "space_group": "I4/mmm", "property": "optical response and colour of a metal", "method": {"name": "r²SCAN", "program": "dft", "known_error": "In our tests on 21 metals, its reflectance near 633 nm missed the measured one by 4 percentage points in the median, but by 19 to 28 in copper, TiN and AuAl₂, and in an earlier test by 38 in VN."}, "notes": ["The spectrum is that of independent particles, without local fields or spin–orbit coupling. The free electrons' damping isn't calculated, but taken as 0.1 eV. The transitions between bands are smeared by 0.1 eV, and their lifetimes, which would smooth peaks and dips, are left out.", "A reflectance is a flat surface's at normal incidence, and the colour is that of its mirror reflection in daylight. They and ε are means over polarisations. The film is free-standing and has that mean ε, and the sunlight is AM1.5G. The sphere is far smaller than the wavelength, and a value for a range is a mean over photon energy.", "The lowest plasmon is taken as the first energy at which ε₁ rises through zero with an ε₂ under 2, or under 5 if that zero is sharp. The strongest peak of energy loss can lie far higher. Over 8 eV ε₁ often grazes zero, so the plasmon can be many eV wide, and another zero could have counted. Its energy hasn't been tested against measurement."], "values": {"unscreened_plasma_energy_of_free_electrons_eV": 2.8, "least_unscreened_plasma_energy_over_polarisations_eV": 2.06, "polarisation_of_plasmon_and_onset": "across c", "lowest_plasmon_eV": 11.64, "interband_onset_eV": null, "reflectance_percent": {"450 nm": 55, "550 nm": 64, "633 nm": 63, "650 nm": 63}, "permittivity_at_633_nm": {"ε1": -4.7, "ε2": 31}, "interband_ε2": {"0.5 eV": 66, "0.75 eV": 61, "1 eV": 62, "1.25 eV": 45, "1.5 eV": 40, "2 eV": 31, "3 eV": 18, "5 eV": 7.8}, "plasmonic_quality_−ε1/ε2_at_633_nm": 0.15, "colour_CIELAB": {"L*": 83, "a*": -1, "b*": 7, "C*": 7}, "sunlight_absorbed_by_an_opaque_piece_percent": 37, "daylight_through_a_10_nm_film_percent": 17, "width_of_hyperbolic_range_eV": 0.0, "absorption_of_a_small_sphere_in_water_um2_per_um3": {"400 to 700 nm": 13, "700 to 1350 nm": 3.3}, "mean_interband_ε2_from_800_to_2500_nm": 55}, "structure": {"cell": {"a": 4.176, "c": 14.575}, "sites": [["Zr", "2a", 0, 0, 0], ["Rh", "2b", 0, 0, 0.5], ["Rh", "8g", 0, 0.5, 0.1253], ["In", "4e", 0, 0, 0.25]], "relaxed_in": "r²SCAN", "starting_structure": "a calculated one from the Alexandria database"}, "ground_state": {"method": "r²SCAN", "program": "dft", "energy_above_hull_meV_per_atom": 88, "magnetic_order": "none"}, "notes_on_the_results": {"notes": ["The free electrons' plasma energy is 2.80 eV (3.1 across c and 2.1 along c). The plasmon is given for light polarised across c, where the crystal conducts best. That polarisation's ε₁ first rises through zero at 0.48 eV, but with an ε₂ of 68 that is too damped to count as a plasmon. The lowest zero that is sharp, or has little loss, is the plasmon at 11.64 eV.", "For light polarised across c, the ε₂ of the transitions between bands is already over 1 at 0.3 eV, the lowest energy that is looked at, so no onset is given. A clear window, in which it stays under 1 just above the plasmon, is looked for only where the plasmon lies under 5 eV.", "At 633 nm, by axis, ε is 0.78 + 28i across c and −16 + 36i along c. Depending on the polarisation, it reflects 59% across c and 71% along c, a contrast of 12 points.", "The absorption of a small sphere of it in water has no strong, clear peak between 0.5 and 5 eV, but rises to 68 μm² per μm³ by 5 eV. The sphere's plasmon needs ε₁ near −3.5 and a small ε₂.", "From 1.06 eV to 1.81 eV, ε₁ is negative for one polarisation and positive for another, and that is the widest of several such stretches. But to count as hyperbolic it has to be larger in size than ε₂ in both, and no such range is 0.05 eV wide. Within that stretch it comes nearest at 1.36 eV, where ε is 13 + 36i across c and −19 + 55i along c."]}, "run_times": {"this_property": ["r²SCAN single point with independent-particle optics (8 atoms, 512 k-points, 132 bands, k·p interpolation between the k-points): 2.6 min on 4 vCPUs (Intel Xeon)."]}}